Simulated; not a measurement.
{"formula": "C17H12F4O", "space_group": "P-1", "property": "spin–orbit splittings at the band edges", "method": {"name": "r²SCAN with spin–orbit coupling", "program": "dft", "known_error": "In our tests on 11 semiconductors with no atom heavier than tellurium, r²SCAN's split-off energies were typically 5% under the measured ones (in Carrier and Wei, arXiv:cond-mat/0403409), while its gaps are usually too narrow, and its spin splittings have had only one test against measurement (Sakano et al., arXiv:1205.3005)."}, "notes": ["The bands, and so the gap, were made self-consistent with spin–orbit coupling, with no atom moved.", "The crystal has an inversion, which with time reversal keeps every level twofold, so no band's spins are split.", "Coordinates of k are in the reciprocal axes of the conventional cell.", "The remaining notes are on the crystal's structure and ground state.", "In a crystal of molecules, the gap in r²SCAN+rVV10 was typically 35 to 45% narrower than by G₀W₀ in our tests."], "structure": {"cell": {"a": 7.546, "b": 8.445, "c": 11.033, "alpha": 98.39, "beta": 109.24, "gamma": 91.38}, "sites": [["C", "2i", 0.0512, 0.2751, 0.0632], ["C", "2i", 0.0994, 0.1127, 0.6522], ["C", "2i", 0.1119, 0.3183, 0.9653], ["C", "2i", 0.1154, 0.3608, 0.1881], ["C", "2i", 0.1312, 0.265, 0.601], ["C", "2i", 0.1621, 0.134, 0.7985], ["C", "2i", 0.2404, 0.4523, -0.0012], ["C", "2i", 0.245, 0.495, 0.2227], ["C", "2i", 0.3035, 0.5385, 0.1232], ["C", "2i", 0.3102, 0.5839, 0.3489], ["C", "2i", 0.3597, 0.7149, 0.6795], ["C", "2i", 0.3637, 0.0324, 0.259], ["C", "2i", 0.3677, 0.6611, 0.4576], ["C", "2i", 0.4244, 0.8045, 0.8036], ["C", "2i", 0.4266, 0.1219, 0.3831], ["C", "2i", 0.4334, 0.7512, 0.5844], ["C", "2i", 0.4383, 0.0691, 0.1656], ["H", "2i", 0.0498, 0.9307, 0.3868], ["H", "2i", 0.0571, 0.362, 0.6346], ["H", "2i", 0.0794, 0.2457, 0.4948], ["H", "2i", 0.1507, 0.0204, 0.8326], ["H", "2i", 0.1767, 0.016, 0.6208], ["H", "2i", 0.2811, 0.304, 0.634], ["H", "2i", 0.2528, 0.6164, 0.655], ["H", "2i", 0.2564, 0.9342, 0.2347], ["H", "2i", 0.3068, 0.1874, 0.8428], ["H", "2i", 0.3687, 0.0954, 0.4563], ["H", "2i", 0.3672, 0.7753, 0.8764], ["H", "2i", 0.3884, -0.001, 0.0687], ["O", "2i", 0.0382, 0.2411, 0.8419], ["F", "2i", 0.0497, 0.3141, 0.2767], ["F", "2i", 0.0756, 0.8502, 0.9655], ["F", "2i", 0.2953, 0.5028, 0.9063], ["F", "2i", 0.4179, 0.6709, 0.1476]], "relaxed_in": "r²SCAN+rVV10", "starting_structure": "a measured one from the Crystallography Open Database"}, "values": {"r²SCAN_gap_without_the_coupling_eV": 2.82, "r²SCAN_gap_with_the_coupling_eV": 2.82, "valence_top_at": "zone-boundary point k = (0.5, 0, 0)", "conduction_bottom_at": "zone-boundary point k = (0.5, 0.5, −0.5)", "valence_spin_splitting_meV": 0, "valence_spin_splitting_coefficient_α_eV_Å": 0, "conduction_spin_splitting_meV": 0, "conduction_spin_splitting_coefficient_α_eV_Å": 0}, "ground_state": {"method": "r²SCAN+rVV10", "program": "dft", "energy_above_hull_meV_per_atom": 318, "magnetic_order": "none"}, "notes_on_the_results": {"notes": ["Without the coupling, neither edge is a threefold level that lies clear of the other bands, so no split-off energy is given.", "The remaining notes are on the crystal's structure and ground state.", "Its volume ends 6% smaller than in the measured structure from which it began. The calculation leaves out thermal and zero-point expansion."]}, "run_times": {"this_property": ["r²SCAN single point, 2 runs (68 atoms): 15 s (18 k-points) and 39 s (72 k-points) on 16 vCPUs (Intel Xeon).", "r²SCAN single point with band energies, 3 runs (68 atoms, 18 k-points): from 22 s (bands at 81 k-points) to 56 s (bands at 23 k-points) on 16 vCPUs, summing to 2.1 min.", "r²SCAN+SOC single point with band energies (68 atoms, 18 k-points, with a search for the band edges over many further k-points): 37 s on 16 vCPUs (Intel Xeon).", "Together these used 58 vCPU-minutes."]}}